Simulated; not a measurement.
{"material": "amorphous SiO₂/largely crystalline HfO₂ with an oxide layer of 75% Ga and 25% C", "family": "dipole layers between amorphous silica and largely crystalline hafnia", "design": {"dopant": "C", "codopant": "Ga", "share": 75}, "added_cations_1e14_per_cm2": {"C": 1.81, "Ga": 5.44}, "method": "Learned potentials made this structure. NEP89 quenched the two films, and PET-MAD relaxed them, and then, with every mass set to 25 u, melted the middle of the stack at 5000 K, held it at 3200 K for 4.5 ps, cooled it to 1400 K in 9 ps and then to 100 K, and relaxed it. r²SCAN at 500 eV (PAW, Γ point, dipole correction) then relaxed it for up to 12 steps, towards 0.12 eV/Å. Atoms tagged 0 stayed where the potentials put them, and those tagged 2 moved as one body. The undoped stacks' and crystalline oxides' values were calculated beforehand in the DFT code, with the same PAW files. A threshold shift is the vacuum step of a blank, which is the same stack with a layer of HfO₂, less this stack's. In trials with C alone, no chain of bonds joined the silica to the hafnia in 12 of 16 cells. The shift of such a cell is that of two separate faces with the oxide between them, and not of a bonded gate stack. About half of the carbon was free CO₂.", "check_against_measurements": "This method missed its check: for six elements, differences between mean shifts were 0.32 V off, where 0.25 was allowed and predicting no change gives 0.44. That supports a large change's direction, and not its size. The other quantities are unchecked. No measured shift was compared for C. No measured shift was compared for Ga.", "limits": "There is no silicon channel, gate metal or fixed charge, and the layer was put at the interface by hand. The potentials have no explicit long-range electrostatics. PET-MAD's energies favour large dipoles more than r²SCAN's do, so it probably exaggerates differences between layers. The slab's free faces can set its gap. The melt's height is fixed by an assumed volume for each oxide, which the added thickness mostly repeats.", "note": "This is one small glass. Its step scatters from glass to glass by 0.6 to 1.2 V, depending on the layer, so only the mean of many is a prediction. A state's shares are as the DFT code divides it among the atoms, and another division would give other shares.", "zero_of_the_shifts": "The blank only adds HfO₂ to HfO₂, which should shift nothing, yet its vacuum step lies 0.26 ± 0.05 V from that of the stack with no layer, for an unknown cause. So the zero of these shifts is unsure by about that much, and those from the blank were mostly more negative than the measured ones.", "threshold_shift_of_all_cells_V": {"mean": 0.051, "standard_error": 0.082, "cells": 126, "mean_from_the_stack_with_no_layer": 0.314}, "r2SCAN": {"vacuum_step_hafnia_less_silica_eV": -1.32, "slab_gap_eV": 4.196, "highest_filled_state_shares": {"Si": 0.0, "O": 0.95, "Hf": 0.02, "Ga": 0.04, "C": 0.0}, "lowest_empty_state_shares": {"Si": 0.01, "O": 0.54, "Hf": 0.18, "Ga": 0.25, "C": 0.02}, "threshold_shift_V": -0.076, "largest_force_left_eV_per_angstrom": 0.122, "dopants": {"C": {"effective_coordination_number": 1.99, "oxygen_bond_angstrom": 1.161, "share_of_its_oxygens_on_Si": 0.0, "share_of_its_oxygens_on_Hf": 0.25}, "Ga": {"effective_coordination_number": 4.07, "oxygen_bond_angstrom": 1.875, "share_of_its_oxygens_on_Si": 0.11, "share_of_its_oxygens_on_Hf": 0.78}}, "Si_O_Si_bridges": 47, "oxygens_on_one_Si": 2, "O_O_bonds": 0}, "structure_from_the_learned_potentials": {"cell_angstrom": [10.5, 10.5, 29.0], "elements": "Si O O Si O O O O O O O O O O Si O O O O Si O Si O Si O O O Si O O Si O Si Si O O O O O Si O O Si Si Si Si Si O O O O O O Si Si O O O Si Si Si Si O O O O O O Si Si O O O O Hf O O Hf Hf O O Hf O O O O O Hf Hf O O Hf Hf O O Hf O O O O O Hf O O O Hf Hf Hf O O Hf O O O Hf O O O O O O O O Hf O Hf Hf Hf Hf O O O O O O O O Hf Hf Hf Hf O O O Ga Ga O O O Ga O O O O O C O C Ga O O Ga Ga O O", "tags": "100111110011010010000000101011011001100100010100000110010011110011111001221221222221111112221121211121212221121212221122112211212111221212221111111111111111111111111", "positions_angstrom": [[5.617, 5.122, 9.83], [6.033, 1.217, 6.283], [3.886, 8.082, 8.598], [4.467, 3.926, 12.181], [3.19, 2.943, 12.401], [0.632, 6.402, 11.836], [10.314, 0.253, 9.818], [7.1, 4.644, 10.255], [4.447, 2.524, 8.009], [1.002, 2.716, 5.246], [5.545, 3.259, 13.184], [7.71, 2.147, 11.244], [8.086, 0.843, 7.968], [1.447, 7.82, 9.702], [3.244, 1.565, 8.539], [6.092, 9.52, 7.815], [1.192, 3.801, 11.203], [9.304, 9.105, 8.017], [6.905, 5.936, 6.011], [1.547, 9.244, 5.85], [5.449, 5.414, 8.262], [9.769, 4.477, 8.478], [0.288, 3.91, 7.378], [2.596, 6.413, 5.972], [6.621, 10.458, 12.392], [10.462, 9.365, 5.57], [7.882, 10.137, 10.184], [6.982, 0.121, 6.985], [3.424, 4.356, 15.09], [4.703, 3.982, 10.567], [2.14, 1.703, 5.86], [9.233, 4.39, 11.679], [4.471, 6.887, 11.89], [4.805, 9.402, 8.786], [7.857, 9.764, 5.916], [9.048, 3.267, 9.284], [2.999, 7.566, 11.774], [8.753, 5.523, 7.788], [1.642, 5.239, 5.374], [2.059, 2.463, 11.36], [5.622, 3.816, 6.11], [9.032, 7.354, 5.954], [8.516, 5.862, 6.224], [7.851, 0.54, 11.544], [4.952, 2.414, 6.458], [0.167, 0.06, 11.429], [9.152, 8.893, 6.382], [4.192, 6.049, 5.953], [2.104, 0.169, 5.308], [2.278, 7.878, 5.268], [9.487, 4.816, 5.363], [2.743, 1.962, 9.993], [0.773, 9.098, 11.813], [5.515, 5.344, 6.626], [2.284, 7.912, 8.35], [5.092, 9.58, 10.399], [2.138, 6.531, 7.528], [2.01, 1.713, 7.497], [8.95, 10.362, 8.981], [1.462, 7.714, 11.309], [0.149, 5.017, 11.134], [8.228, 3.568, 10.667], [3.814, 0.082, 8.376], [1.738, 9.137, 7.453], [0.024, 5.388, 9.572], [9.284, 0.275, 12.265], [5.184, 6.528, 10.481], [1.188, 1.218, 11.902], [5.304, 9.558, 12.028], [0.465, 4.179, 5.788], [3.65, 2.209, 5.511], [5.463, 7.998, 12.524], [7.369, 10.112, 23.688], [2.121, 3.1, 23.705], [7.718, 8.272, 19.684], [2.122, 10.105, 23.693], [4.565, 6.597, 23.754], [2.465, 8.387, 19.634], [5.994, 3.101, 22.214], [9.809, 3.104, 23.751], [7.369, 3.108, 23.681], [0.749, 10.106, 22.221], [9.81, 6.608, 23.745], [9.185, 1.3, 18.069], [1.072, 5.107, 18.129], [9.129, 4.858, 18.1], [6.271, 3.072, 20.062], [5.113, 3.123, 18.301], [7.673, 4.815, 19.647], [2.121, 6.608, 23.704], [4.565, 3.095, 23.749], [0.751, 3.107, 22.23], [2.458, 4.922, 19.61], [1.008, 3.079, 19.927], [10.134, 4.855, 21.936], [5.171, 10.036, 18.094], [2.158, 8.353, 21.742], [1.262, 8.62, 18.03], [6.3, 10.105, 20.058], [3.77, 8.309, 17.894], [7.406, 8.355, 21.736], [10.222, 3.147, 18.326], [10.132, 8.357, 21.93], [1.043, 6.692, 20.073], [2.16, 4.858, 21.748], [8.664, 8.356, 23.318], [3.413, 1.348, 23.327], [7.647, 1.309, 19.612], [3.451, 1.499, 14.813], [7.407, 4.863, 21.732], [2.471, 1.37, 19.638], [4.564, 10.098, 23.752], [6.284, 6.642, 20.084], [9.81, 10.106, 23.744], [8.66, 1.356, 23.316], [7.404, 1.356, 21.73], [1.947, 6.638, 15.878], [3.579, 6.61, 19.757], [10.133, 1.359, 21.932], [4.878, 1.349, 21.93], [3.595, 10.189, 19.574], [5.149, 10.063, 16.128], [4.883, 4.852, 21.939], [3.413, 8.347, 23.327], [8.801, 10.064, 19.915], [5.128, 6.693, 18.309], [8.661, 4.855, 23.319], [10.228, 9.995, 18.528], [5.995, 10.101, 22.219], [6.223, 4.873, 18.232], [3.618, 1.618, 17.709], [1.03, 10.081, 20.128], [2.157, 1.36, 21.742], [4.881, 8.349, 21.936], [9.307, 8.141, 18.26], [7.371, 6.607, 23.698], [9.978, 9.11, 15.591], [0.752, 6.606, 22.227], [6.0, 6.602, 22.224], [3.416, 4.849, 23.332], [2.198, 1.425, 16.372], [5.557, 3.359, 16.183], [6.371, 8.376, 18.167], [3.674, 4.838, 17.791], [2.372, 8.215, 16.57], [4.587, 2.858, 14.674], [1.179, 3.162, 16.482], [8.775, 6.494, 20.045], [8.786, 3.062, 19.818], [10.152, 6.451, 18.739], [3.574, 3.127, 19.756], [5.315, 6.716, 16.305], [6.218, 1.359, 18.149], [8.593, 3.29, 14.788], [7.242, 5.161, 14.563], [9.738, 8.011, 15.289], [4.104, 10.128, 12.937], [7.916, 4.22, 14.668], [4.945, 5.104, 15.841], [9.503, 6.925, 14.985], [4.299, 5.484, 12.678], [2.134, 4.902, 16.439], [4.037, 10.193, 14.732], [1.158, 1.019, 18.073], [2.377, 9.855, 15.689]]}, "structure_after_r2SCAN": {"cell_angstrom": [10.5, 10.5, 29.0], "elements": "Si O O Si O O O O O O O O O O Si O O O O Si O Si O Si O O O Si O O Si O Si Si O O O O O Si O O Si Si Si Si Si O O O O O O Si Si O O O Si Si Si Si O O O O O O Si Si O O O O Hf O O Hf Hf O O Hf O O O O O Hf Hf O O Hf Hf O O Hf O O O O O Hf O O O Hf Hf Hf O O Hf O O O Hf O O O O O O O O Hf O Hf Hf Hf Hf O O O O O O O O Hf Hf Hf Hf O O O Ga Ga O O O Ga O O O O O C O C Ga O O Ga Ga O O", "tags": "100111110011010010000000101011011001100100010100000110010011110011111001221221222221111112221121211121212221121212221122112211212111221212221111111111111111111111111", "positions_angstrom": [[5.637, 5.14, 9.832], [6.033, 1.217, 6.283], [3.886, 8.082, 8.598], [4.479, 3.959, 12.169], [3.231, 2.942, 12.395], [0.638, 6.42, 11.833], [10.317, 0.282, 9.814], [7.121, 4.669, 10.267], [4.447, 2.524, 8.009], [1.002, 2.716, 5.246], [5.607, 3.374, 13.164], [7.709, 2.154, 11.237], [8.086, 0.843, 7.968], [1.434, 7.826, 9.694], [3.244, 1.565, 8.539], [6.092, 9.52, 7.815], [1.245, 3.838, 11.189], [9.304, 9.105, 8.017], [6.905, 5.936, 6.011], [1.547, 9.244, 5.85], [5.449, 5.414, 8.262], [9.769, 4.477, 8.478], [0.288, 3.91, 7.378], [2.596, 6.413, 5.972], [6.642, 10.458, 12.39], [10.462, 9.365, 5.57], [7.901, 10.136, 10.184], [6.982, 0.121, 6.985], [3.523, 4.495, 15.129], [4.722, 4.0, 10.557], [2.14, 1.703, 5.86], [9.268, 4.37, 11.681], [4.46, 6.916, 11.87], [4.805, 9.402, 8.786], [7.857, 9.764, 5.916], [9.045, 3.27, 9.283], [3.001, 7.616, 11.742], [8.753, 5.523, 7.788], [1.642, 5.239, 5.374], [2.086, 2.483, 11.362], [5.622, 3.816, 6.11], [9.032, 7.354, 5.954], [8.516, 5.862, 6.224], [7.861, 0.55, 11.536], [4.952, 2.414, 6.458], [0.177, 0.091, 11.422], [9.152, 8.893, 6.382], [4.192, 6.049, 5.953], [2.104, 0.169, 5.308], [2.278, 7.878, 5.268], [9.487, 4.816, 5.363], [2.752, 1.956, 9.997], [0.778, 9.128, 11.797], [5.515, 5.344, 6.626], [2.284, 7.912, 8.35], [5.095, 9.594, 10.402], [2.138, 6.531, 7.528], [2.01, 1.713, 7.497], [8.959, 10.369, 8.977], [1.456, 7.736, 11.299], [0.17, 5.027, 11.132], [8.238, 3.577, 10.673], [3.814, 0.082, 8.376], [1.738, 9.137, 7.453], [0.023, 5.387, 9.572], [9.296, 0.303, 12.264], [5.205, 6.549, 10.479], [1.188, 1.256, 11.91], [5.311, 9.576, 12.031], [0.465, 4.179, 5.788], [3.65, 2.209, 5.511], [5.45, 8.017, 12.526], [7.554, 10.325, 23.714], [2.306, 3.314, 23.732], [7.876, 8.501, 19.709], [2.306, 10.318, 23.72], [4.749, 6.81, 23.781], [2.619, 8.595, 19.661], [6.178, 3.314, 22.24], [9.993, 3.317, 23.778], [7.553, 3.321, 23.708], [0.933, 10.319, 22.248], [9.995, 6.821, 23.772], [9.35, 1.553, 18.142], [1.208, 5.336, 18.159], [9.259, 5.092, 18.12], [6.443, 3.276, 20.086], [5.272, 3.311, 18.338], [7.827, 5.047, 19.674], [2.306, 6.821, 23.73], [4.75, 3.308, 23.776], [0.935, 3.32, 22.257], [2.611, 5.118, 19.631], [1.18, 3.295, 19.932], [10.319, 5.068, 21.962], [5.315, 10.262, 18.104], [2.342, 8.566, 21.768], [1.401, 8.792, 18.06], [6.471, 10.322, 20.08], [3.914, 8.525, 17.912], [7.59, 8.568, 21.763], [10.354, 3.386, 18.353], [10.317, 8.57, 21.956], [1.202, 6.906, 20.105], [2.345, 5.071, 21.775], [8.848, 8.569, 23.345], [3.598, 1.561, 23.353], [7.818, 1.535, 19.644], [3.631, 1.664, 14.856], [7.592, 5.076, 21.759], [2.628, 1.573, 19.656], [4.749, 10.311, 23.778], [6.452, 6.87, 20.105], [9.995, 10.319, 23.771], [8.845, 1.569, 23.342], [7.589, 1.569, 21.756], [2.113, 6.81, 15.898], [3.733, 6.803, 19.756], [10.318, 1.572, 21.958], [5.062, 1.562, 21.957], [3.757, 10.394, 19.597], [5.292, 10.254, 16.138], [5.067, 5.065, 21.965], [3.598, 8.56, 23.354], [8.964, 10.28, 19.931], [5.296, 6.934, 18.33], [8.845, 5.068, 23.345], [10.384, 10.215, 18.537], [6.18, 10.314, 22.246], [6.341, 5.087, 18.285], [3.769, 1.817, 17.733], [1.202, 10.285, 20.151], [2.342, 1.573, 21.768], [5.066, 8.562, 21.963], [9.444, 8.352, 18.272], [7.555, 6.82, 23.724], [9.967, 10.106, 16.102], [0.936, 6.819, 22.253], [6.184, 6.815, 22.251], [3.601, 5.062, 23.358], [2.339, 1.607, 16.392], [5.709, 3.567, 16.219], [6.523, 8.602, 18.185], [3.799, 5.004, 17.778], [2.504, 8.391, 16.601], [4.75, 3.047, 14.725], [1.303, 3.34, 16.542], [8.941, 6.722, 20.087], [8.949, 3.311, 19.867], [10.304, 6.683, 18.767], [3.742, 3.334, 19.787], [5.434, 6.895, 16.331], [6.385, 1.565, 18.171], [8.973, 3.565, 15.34], [7.615, 5.334, 14.689], [9.569, 9.138, 15.562], [4.142, 10.18, 12.962], [8.286, 4.446, 15.014], [4.962, 5.277, 15.982], [9.194, 8.203, 15.013], [4.24, 5.512, 12.637], [2.214, 5.071, 16.457], [4.156, 10.355, 14.752], [1.335, 1.184, 18.089], [2.498, 10.029, 15.716]]}, "run_times": ["melt and quench of 2 cells with the learned potential PET-MAD, 64 runs (165 atoms): 2,053 to 5,381 s each on 4 vCPUs (AMD EPYC, Intel Xeon).", "r²SCAN relaxation, 126 runs (165 atoms): 139 to 1,157 s each on 16 vCPUs (AMD EPYC, Intel Xeon).", "HSE06 single point, 4 runs (165 atoms): 400 to 751 s each on 16 vCPUs (AMD EPYC, Intel Xeon)."]}